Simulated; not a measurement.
{"formula": "Sc3RhGa2AlSn2", "space_group": "Amm2", "property": "optical response and colour of a metal", "method": {"name": "r²SCAN", "program": "dft", "known_error": "In our tests on 21 metals, its reflectance near 633 nm missed the measured one by 4 percentage points in the median, but by 19 to 28 in copper, TiN and AuAl₂, and in an earlier test by 38 in VN."}, "notes": ["The spectrum is that of independent particles, without local fields or spin–orbit coupling. The free electrons' damping isn't calculated, but taken as 0.1 eV. The transitions between bands are smeared by 0.1 eV, and their lifetimes, which would smooth peaks and dips, are left out.", "A reflectance is a flat surface's at normal incidence, and the colour is that of its mirror reflection in daylight. They and ε are means over polarisations. The film is free-standing and has that mean ε, and the sunlight is AM1.5G. The sphere is far smaller than the wavelength, and a value for a range is a mean over photon energy. The dip is the lowest clear local minimum from 390 to 750 nm, and its place is only rough.", "The lowest plasmon is taken as the first energy at which ε₁ rises through zero with an ε₂ under 2, or under 5 if that zero is sharp. The strongest peak of energy loss can lie far higher. Over 8 eV ε₁ often grazes zero, so the plasmon can be many eV wide, and another zero could have counted. Its energy hasn't been tested against measurement."], "values": {"unscreened_plasma_energy_of_free_electrons_eV": 2.93, "polarisation_of_plasmon_and_onset": "none, as they are those of the mean ε", "lowest_plasmon_eV": 14.93, "interband_onset_eV": null, "reflectance_percent": {"450 nm": 51, "550 nm": 47, "633 nm": 52, "650 nm": 53}, "permittivity_at_633_nm": {"ε1": 6.2, "ε2": 22}, "dip_in_reflectance": {"wavelength_nm": 570, "reflectance_percent": 46}, "interband_ε2": {"0.5 eV": 17, "0.75 eV": 14, "1 eV": 19, "1.25 eV": 19, "1.5 eV": 22, "2 eV": 20, "3 eV": 20, "5 eV": 9.5}, "colour_CIELAB": {"L*": 75, "a*": 1, "b*": -2, "C*": 2}, "sunlight_absorbed_by_an_opaque_piece_percent": 49, "daylight_through_a_10_nm_film_percent": 22, "width_of_hyperbolic_range_eV": 0.0, "absorption_of_a_small_sphere_in_water_um2_per_um3": {"400 to 700 nm": 10, "700 to 1350 nm": 3.7}, "mean_interband_ε2_from_800_to_2500_nm": 18}, "structure": {"cell": {"a": 4.15, "b": 12.146, "c": 6.924}, "sites": [["Sc", "2a", 0, 0, 0], ["Sc", "4d", 0, 0.1956, 0.4155], ["Rh", "2a", 0, 0, 0.6054], ["Ga", "4e", 0.5, 0.1145, 0.721], ["Al", "2b", 0.5, 0, 0.3858], ["Sn", "4e", 0.5, 0.1657, 0.1099]], "relaxed_in": "r²SCAN", "starting_structure": "a calculated one from the Open Quantum Materials Database"}, "ground_state": {"method": "r²SCAN", "program": "dft", "energy_above_hull_meV_per_atom": 60, "magnetic_order": "none"}, "notes_on_the_results": {"notes": ["The free electrons' plasma energy is 2.93 eV (2.9 along a, 2.9 along b and 3.0 along c). The mean ε₁ first rises through zero at 0.61 eV, but with an ε₂ of 17 that is too damped to count as a plasmon. The lowest zero that is sharp, or has little loss, is the plasmon at 14.93 eV.", "Up to 8 eV, the mean ε₂ of the transitions between bands has local peaks of 25 at 1.8 eV and 23 at 2.5 eV. It is already over 1 at 0.3 eV, the lowest energy that is looked at, so no onset is given. A clear window, in which it stays under 1 just above the plasmon, is looked for only where the plasmon lies under 5 eV.", "At 633 nm, depending on the polarisation, it reflects 56% along a, 51% along b and 49% along c, a contrast of 7 points.", "Between 0.5 and 5 eV, a small sphere of it in water absorbs with its most prominent peak at 2.11 eV, where its cross-section for each volume is 9.4 μm² per μm³ and ε is 2.4 + 15i for the polarisation that absorbs most. By 5 eV that cross-section has risen further, to 56. The sphere's plasmon needs ε₁ near −3.5 and a small ε₂.", "From 0.57 eV to 0.64 eV, ε₁ is negative for one polarisation and positive for another. But to count as hyperbolic it has to be larger in size than ε₂ in both, and no such range is 0.05 eV wide. Within that stretch it comes nearest at 0.59 eV, where ε is 2.4 + 9.4i along a, −2.2 + 24i along b and −5.8 + 20i along c."]}, "run_times": {"this_property": ["r²SCAN single point with independent-particle optics (9 atoms, 360 k-points, 180-point k-mesh for the optics, 127 bands, k·p interpolation between the k-points): 3.5 min on 4 vCPUs (Intel Xeon)."]}}